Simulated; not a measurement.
{"formula": "MgPt7Ge2", "space_group": "I4/mmm", "property": "plasma frequency and Fermi velocity", "method": {"name": "r²SCAN", "program": "The DFT code and BoltzTraP2 26.3.1", "known_error": "In our tests on 28 metals, its plasma frequencies missed the measured ones by 13% in the median and were mostly too high, most of all in the magnets Fe and FeSn, at 1.7 and 2.6 times the measured."}, "notes": ["BoltzTraP2 interpolated the bands from 302 irreducible k-points. The sums over the Fermi surface are at 300 K, without spin–orbit coupling. The plasma frequency is Drude's, unscreened. All electrons are taken to have one mean free path λ, which isn't calculated. Correlations that make electrons heavier are left out."], "values": {"plasma_frequency_eV": 3.84, "rms_fermi_velocity_1e5_m_per_s": 4.26, "resistivity_times_mean_free_path_1e-16_ohm_m2": 16.5, "lowest_plasma_frequency_eV": 3.6, "highest_plasma_frequency_eV": 3.95, "resistivity_times_mean_free_path_along_best_axis_1e-16_ohm_m2": 16.2, "resistivity_times_mean_free_path_along_worst_axis_1e-16_ohm_m2": 17.3}, "structure": {"cell": {"a": 4.008, "c": 19.96}, "sites": [["Mg", "2a", 0, 0, 0], ["Pt", "2b", 0, 0, 0.5], ["Pt", "4d", 0, 0.5, 0.25], ["Pt", "8g", 0, 0.5, 0.0986], ["Ge", "4e", 0, 0, 0.3271]], "relaxed_in": "r²SCAN", "starting_structure": "a calculated one from the Alexandria database"}, "ground_state": {"method": "r²SCAN", "program": "dft", "energy_above_hull_meV_per_atom": 0, "magnetic_order": "none"}, "notes_on_the_results": {"notes": ["The plasma frequency is 3.95 eV in the ab plane and 3.60 along c, with a root mean square of 3.84. On their own k-mesh, these sums have 0.50 states per eV and atom at the Fermi level.", "The resistivity times λ is 16.2 × 10⁻¹⁶ Ω m² in the ab plane and 17.3 along c, with a harmonic mean of 16.5."]}, "run_times": {"this_property": ["r²SCAN single point with band energies (10 atoms, 288 k-points, bands at 60 k-points): 20 s on 4 vCPUs (AMD EPYC).", "r²SCAN single point with band energies, 4 runs (10 atoms, 288 k-points): from 12 s (bands at 157 k-points) to 18 s (bands at 320 k-points) on 16 vCPUs (AMD EPYC), summing to 64 s.", "BoltzTraP2, band interpolation and Boltzmann transport, 3 runs (10 atoms, 7 bands): from 8 s (60 irreducible k-points) to 12 s (302 irreducible k-points) on 4 vCPUs (AMD EPYC), summing to 32 s.", "Together these used 21 vCPU-minutes."]}}